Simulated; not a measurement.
{"formula": "BiB3O6", "space_group": "C2", "property": "refractive index and optical absorption", "method": {"name": "r²SCAN with spin–orbit coupling, by independent particles, with the shift that would give HSE06's gap without the coupling, and without excitons, local fields or phonons", "program": "dft", "known_error": "In our tests it missed 15 measured gaps of compounds of Tl, Pb or Bi by 0.4 eV on average, mostly too low, and eight refractive indices were 4% too high."}, "notes": ["Each transition is smeared by 0.1 eV, which limits how well an onset is placed.", "The remaining notes are on the crystal's structure and ground state.", "A real form can lie above another if it is made at high pressure or temperature. DFT can also misrank two forms, as r²SCAN puts rutile above anatase, and hcp Co above bcc.", "With spin–orbit coupling a gap in r²SCAN is usually too narrow, so it needn't be nearer the real one than the gap without."], "structure": {"cell": {"a": 7.09, "b": 5.079, "c": 6.546, "beta": 105.24}, "sites": [["Bi", "2a", 0, 0, 0], ["B", "2b", 0, 0.7148, 0.5], ["B", "4c", 0.2485, 0.5587, 0.3051], ["O", "4c", 0.0928, 0.8897, 0.6829], ["O", "4c", 0.1478, 0.5491, 0.4519], ["O", "4c", 0.2084, 0.7034, 0.1227]], "relaxed_in": "r²SCAN", "starting_structure": "a measured one from the Crystallography Open Database"}, "values": {"refractive_index_at_long_wavelengths": 1.82, "electronic_permittivity": 3.33, "refractive_index_at_589_nm": 1.86, "refractive_index_at_589_nm_by_polarisation": {"along b": 1.8, "at 52° from c": 1.82, "at 37° from a": 1.94}, "birefringence_at_long_wavelengths": 0.131, "birefringence_at_589_nm": 0.142, "abbe_number": 35, "onset_of_direct_absorption_at_1_per_μm_eV": 5.14, "onset_above_band_gap_eV": 0.28, "onset_of_direct_absorption_at_10_per_μm_eV": 5.26, "direct_absorption_at_589_nm_per_μm": 0, "efficiency_of_an_ideal_solar_cell_0.5_μm_thick_by_direct_absorption_percent": 0.0}, "measured": ["The measured electronic permittivity is 2.9, along b, at 300 K, by infrared reflectivity, on a single crystal (Gössling et al., arXiv:cond-mat/0505556, 2005). In this crystal's measurements, a, b and c should be those of about 7.12, 4.99 and 6.51 Å. They haven't been renamed to suit the calculated cell, which may name its axes otherwise, as may the papers.", "Measured: electronic permittivity 2.9 (monoclinic, single crystal, along b, 300 K, polarized IR reflectivity).", "Measured: refractive index 1.9518 (at 589 nm, greatest principal value).", "Measured: refractive index 1.917 (single crystal, at 1064 nm, greatest principal value, 298 K).", "Measured: refractive index 1.784 (single crystal, at 1064 nm, middle principal value, 298 K).", "Measured: refractive index 1.8111 (at 589 nm, middle principal value).", "Measured: refractive index 1.7585 (single crystal, least principal value)."], "ground_state": {"method": "r²SCAN", "program": "dft", "energy_above_hull_meV_per_atom": 12, "magnetic_order": "none"}, "notes_on_the_results": {"notes": ["Every transition is moved up by 0.89 eV, which without the coupling would make the least direct gap 5.85 eV, as in HSE06. The coupling narrows r²SCAN's least direct gap by 0.71 eV, to 4.25 eV, which the shift makes 5.14 eV. It narrows r²SCAN's band gap by 0.42 eV, and the same change turns the 5.29 eV in HSE06 into 4.86 eV.", "The polarisations' onsets lie close together: their spread, from where one reaches 1 per μm to where all do, is 0.04 eV.", "Up to 12 eV, the mean ε₂, smoothed, has peaks of 2.6 at 5.7 eV, 3.1 at 7.3 eV, 3.2 at 8.2 eV and 3.5 at 10.4 eV.", "Without the coupling, by the same functional and shift, absorption would reach 1 per μm at 5.85 eV, which is 0.56 eV above its band gap of 5.29 eV; the spread between polarisations would be 0.28 eV; the index at 589 nm would be 1.83; the Abbe number would be 41.5; a film's efficiency would be 0.0%.", "The remaining notes are on the crystal's structure and ground state.", "The crystal lies 12 meV per atom above another structure of this formula, one from the Materials Project in space group Pca2_1.", "Without spin–orbit coupling, a wide gap in r²SCAN of an oxide of Bi is typically within about 10% of the measured edge of absorption."]}, "run_times": {"this_property": ["r²SCAN single point (10 atoms, 96 k-points): 13 s on 4 vCPUs (AMD EPYC).", "HSE06 single point with band energies (10 atoms, 48 k-points, bands at 3 k-points): 7 s on 16 vCPUs (AMD EPYC).", "r²SCAN+SOC single point with band energies (10 atoms, 96 k-points, with a search for the band edges over many further k-points): 13 s on 16 vCPUs (AMD EPYC).", "r²SCAN+SOC single point with independent-particle optics (10 atoms, 240 k-points, 6,480-point k-mesh for the optics, 54 empty bands): 24 min on 16 vCPUs (AMD EPYC).", "r²SCAN single point with independent-particle optics (10 atoms, 240 k-points, 6,480-point k-mesh for the optics, 27 empty bands): 2.6 min on 16 vCPUs (AMD EPYC).", "r²SCAN single point with independent-particle optics (10 atoms, 144 k-points, 27 empty bands): 3.0 min on 4 vCPUs (AMD EPYC).", "Together these used 7.4 vCPU-hours."]}}